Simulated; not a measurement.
{"formula": "LaPdPt2", "space_group": "P4/mmm", "property": "electric field gradients and quadrupole couplings", "method": {"name": "r²SCAN", "program": "our DFT code", "known_error": "These runs use's own PAW data, which differ from the ground state's."}, "notes": ["The gradients are for atoms at rest. Vzz is the tensor's principal value of largest size. A coupling is the size of eQVzz/h, for the isotope's tabulated quadrupole moment Q (Stone, IAEA, INDC(NDS)-0833, 2021).", "Spin–orbit coupling is left out, which can move the gradients at and beside Pt. In our tests it moved some heavy elements' by next to nothing, and Bi's in Bi₂Se₃ by over half.", "We haven't compared a gradient at Pt with measurement, so the known error doesn't cover it."], "caution": "Some of these results are doubtful; see the notes after them.", "values": {"sites": {"La": {"Vzz_1e21_V_per_m2": -4.48, "asymmetry": 0.0, "isotope": "139La", "quadrupole_coupling_size_MHz": 22.3, "highest_NQR_line_MHz": 4.78}, "Pd": {"Vzz_1e21_V_per_m2": -10.9, "asymmetry": 0.0, "isotope": "105Pd", "quadrupole_coupling_size_MHz": 174, "highest_NQR_line_MHz": 52.1}, "Pt": {"Vzz_1e21_V_per_m2": -19.3, "asymmetry": 0.21, "Vzz_axis": "at right angles to c"}}}, "structure": {"cell": {"a": 4.163, "c": 4.305}, "sites": [["La", "1a", 0, 0, 0], ["Pd", "1c", 0.5, 0.5, 0], ["Pt", "2e", 0, 0.5, 0.5]], "relaxed_in": "r²SCAN", "starting_structure": "a calculated one from the Alexandria database"}, "ground_state": {"method": "r²SCAN", "program": "our DFT code", "energy_above_hull_meV_per_atom": 85, "magnetic_order": "none"}, "notes_on_the_results": {"notes": ["By Löwdin's projections in our DFT code, Pt's d orbitals hold 9.05 electrons, and dxy + dx²−y² − (dxz + dyz)/2 − dz² is +0.01, with z along the axis of Vzz. These counts move charge from anions to cations, so they compare only between sites with like neighbours, and to about 0.03 electron. A positive imbalance makes Vzz more positive, but uneven p orbitals, which aren't counted, often outweigh it.", "The gradient at Pd and Pt is what is left of large parts that cancel. In our repeats of gradients over 0.3 × 10²¹ V/m² that passed our other checks, our DFT code's and VASP's sizes differed by over a quarter at 3 of 36 sites of Pd.", "At La and Pd, a coarser mesh of k-points may change the gradient by up to a quarter, or by 0.04 × 10²¹ V/m² where it is small.", "The remaining notes are on the crystal's structure and ground state.", "Another structure of this formula, one from Alexandria in space group R-3m, lies 82 meV per atom below the crystal."]}, "run_times": {"this_property": ["Our DFT code, r²SCAN single point with electric field gradients (4 atoms, 12,996 k-points): 69 s on 4 vCPUs (Intel Xeon).", "Our DFT code, r²SCAN single point with electric field gradients on a coarser k-mesh as a check (4 atoms, 5,096 k-points): 35 s on 4 vCPUs (Intel Xeon).", "Our DFT code, r²SCAN single point (4 atoms, 2,816 k-points): 13 s on 4 vCPUs (AMD EPYC).", "Together these used 7.8 vCPU-minutes."]}}